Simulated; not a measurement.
{"formula": "CdSnP2", "space_group": "I-42d", "property": "point defect", "of": {"defect": "Sn on Cd's site"}, "method": {"name": "HSE06 supercell at one k-point, with the atoms held where r²SCAN+rVV10 left them after a search in PBEsol, and corrected for its size", "program": "VASP 6.6.1, with our DFT code for the band gap and the permittivities, and pydefect 0.10.1 for the correction", "known_error": "This sort of defect wasn't checked systematically, but donors' levels deeper than 0.1 eV were 0.3 eV from measured ones on average, and anion vacancies' 0.5 eV."}, "notes": ["Charges from +2 to −4 were calculated, in a supercell of 48 atoms whose images lie 11.0 Å apart. There, at one mean-value k-point, away from Γ, VASP relaxed 24 defect structures with PBEsol, and then, with r²SCAN+rVV10, the best at each charge that the defect held. A relaxation stops, often at its first step in the second functional, once it is predicted to gain under 4 meV more in the first or 8 meV in the second, and that gain is counted. One that runs out of steps may have up to 50 meV left. The size correction (after Kumagai and Oba) uses a static permittivity of 13.2 to 13.4 by axis.", "VASP then ran HSE06 on four of the defect's structures and on the perfect cell, with the atoms held. Those are the states that were stable in r²SCAN or might become so, and the hybrid hasn't tested any other charge. The valence-band top is the perfect cell's highest level, moved by r²SCAN's step from its k-point to the true top, and the gap of 1.2 eV is HSE06's by our DFT code. These values leave out spin–orbit coupling, which hardly changes the ground state's gap."], "caution": "Some of these results are doubtful; see the notes after them.", "values": {"host_band_gap_eV": 1.2, "stable_charges": [2, 1, 0], "further_charges_may_be_stable": true, "transition_levels": [{"charges": "+2/+1", "above_valence_band_eV": 1.15, "below_conduction_band_eV": 0.05}, {"charges": "+1/0", "above_valence_band_eV": null, "below_conduction_band_eV": null}]}, "structure": {"cell": {"a": 5.91, "c": 11.553}, "sites": [["Cd", "4a", 0, 0, 0], ["Sn", "4b", 0, 0, 0.5], ["P", "8d", 0.2571, 0.25, 0.125]], "relaxed_in": "r²SCAN+rVV10", "starting_structure": "a calculated one from the Materials Project"}, "ground_state": {"method": "r²SCAN+rVV10", "program": "our DFT code", "energy_above_hull_meV_per_atom": 0, "magnetic_order": "none"}, "notes_on_the_results": {"notes": ["As the Fermi level rises through the gap, the defect's charge goes from +2 to +1, then 0. (+2/+1) lies 1.15 eV above the valence-band top and 0.05 eV below the conduction-band bottom. (+1/0) isn't settled: at a charge of 0, a further electron may well be held like the one before it, but this method can't show by how much. It isn't known whether the defect can turn negative.", "Counting from the valence-band top, the study from r²SCAN+rVV10's energies, in the same gap, has (+2/+1) at 1.00 eV; (+1/0) not settled. That study's energy at a charge of +1 isn't plain r²SCAN's, whose self-interaction tends to spread a carrier. The trapped electron's energy is taken from its orbital, as calculated in the same structure without that carrier. Not all of that study's levels are settled.", "At a charge of +2, it has 4 P at 2.55 Å, where Cd had 4 P at 2.56 Å. At a charge of +1, with one unpaired electron and 54% of the atoms' spin on one Sn and two P, it has 4 P at 2.62 Å, where Cd had 4 P at 2.56 Å.", "At a charge of −4 at least one starting structure didn't settle, or rearranged the whole cell, and is left out.", "These further numbers aren't settled. By HSE06's own states, at +2, +1 and 0, (+1/0) lies 0.13 eV inside the conduction band.", "Places off the site weren't searched at a charge of +2, and so small an ion may lie lower at one. Only the nearest neighbours are listed, so longer bonds may be left out.", "The remaining notes are on the crystal's structure and ground state.", "At its size, the gap in r²SCAN+rVV10 is typically 20 to 40% too narrow, by our tests, and can be under half the real one."]}, "run_times": {"this_property": ["Our DFT code, r²SCAN single point, 2 runs (8 atoms): 8 s (75 k-points) and 13 s (200 k-points) on 4 vCPUs (AMD EPYC).", "Our DFT code, r²SCAN single point with band energies, 3 runs (8 atoms): from 8 s (5×5×5 k-mesh, bands at 4 k-points) to 20 s (147 k-points, bands at 70 k-points) on 4 vCPUs (AMD EPYC), summing to 37 s.", "Our DFT code, HSE06 single point (8 atoms, 75 k-points): 27 s on 16 vCPUs (AMD EPYC).", "Our DFT code, r²SCAN DFPT Γ-point phonons, permittivity and Born charges with their ground state (8 atoms, 147 k-points, 147-point k-mesh for the density and further k-points of its own for the field's response): 46 s on 16 vCPUs (AMD EPYC).", "pydefect, finite-size charge corrections, 31 runs: 1 to 4 s each on 4 vCPUs (AMD EPYC), summing to 60 s.", "Its runs, timed or not, include those on the perfect crystal, and the semilocal search for the defect's structures."]}}